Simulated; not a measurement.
{"formula": "Sr2GaSbO6", "space_group": "I4/m", "property": "point defect", "of": {"defect": "Si on Sb's site"}, "method": {"name": "r²SCAN supercell at one k-point, searched from several starting structures in PBEsol, corrected for its size, and set against HSE06's band edges", "program": "VASP 6.6.1, with our DFT code for the band edges and the permittivity, and pydefect 0.10.1 for the correction", "known_error": "Twenty-four acceptors' levels were 0.26 eV from measured ones on average, and mostly too deep, and localised holes were up to 0.8 eV too deep; formation energies were 0.5 eV off for Schottky and Frenkel pairs, nearly all in halides, and a like calculation of neutral oxygen vacancies was 0.8 eV off."}, "notes": ["Charges from +3 to −1 were calculated, in a supercell of 60 atoms whose images lie 9.6 Å apart. There, at one mean-value k-point, away from Γ, VASP relaxed 18 defect structures with PBEsol, and then, with r²SCAN, the best at each charge that the defect held. A relaxation stops, often at its first step in the second functional, once it is predicted to gain under 4 meV more in the first or 8 meV in the second, and that gain is counted. One that runs out of steps may have up to 50 meV left. The size correction (after Kumagai and Oba) uses a static permittivity of 17.3 to 17.6 by axis.", "O₂ is taken as no richer than at 1000 K and 1 bar, and all else is at 0 K.", "Each charge's spin was chosen at a k-point that splits degenerate levels, and in PBEsol unless another came close there, so a higher one may be the true one. This Si has no valence electron left to give once the defect's charge is −1, so at +3 the further holes are on the host's atoms. Only the nearest neighbours are listed, so longer bonds may be left out. HSE06 often makes so wide a gap too narrow, by a few tenths of an eV or, in the widest, by over 2 eV, so levels may lie further from one edge or both than is given, and one just inside the true gap may be missed. The edges' error also passes into the formation energies of charged states, and of those with a shallow or localised carrier.", "The remaining notes are on the crystal's structure and ground state.", "The gap in r²SCAN is typically 20 to 30% too narrow, by our tests."], "caution": "Some of these results are doubtful; see the notes after them.", "values": {"host_band_gap_eV": 3.23, "stable_charges": [0, -1], "further_charges_may_be_stable": true, "transition_levels": [{"charges": "0/-1", "above_valence_band_eV": 1.4, "below_conduction_band_eV": 1.84, "kind": "hole localised at the defect"}], "formation_energy_with_fermi_level_at_valence_band_top_eV": {"0": 3.16, "-1": 4.56}, "formation_energy_with_fermi_level_in_mid_gap_eV": 2.94, "growth_for_these_energies": {"favours_the_defect": "most", "chemical_potentials_from_elements_at_0_K_eV": {"Si": -7.98, "Sb": -3.65}, "in_equilibrium_with": ["O₂ gas at 1000 K and 1 bar", "solid Sr₂SiO₄ from the Materials Project", "solid Sr₂Ga₂SiO₇ (structure by analogy)"]}, "unpaired_electrons": {"0": 1, "-1": 0}, "capture_of_a_carrier": {"charge_before": 0, "captures": "electron", "zero_phonon_line_eV": 1.84, "relaxation_energy_eV": 1.27, "mean_phonon_energy_meV": 56, "huang_rhys_factor": 22.7, "classical_barrier_to_nonradiative_capture_eV": 0.06, "emission_peak_if_radiative_eV": null, "emission_width_at_300_K_eV": null}}, "structure": {"cell": {"a": 5.535, "c": 7.961}, "sites": [["Sr", "4d", 0, 0.5, 0.25], ["Ga", "2a", 0, 0, 0], ["Sb", "2b", 0, 0, 0.5], ["O", "4e", 0, 0, 0.2513], ["O", "8h", 0.2151, 0.2847, 0]], "relaxed_in": "r²SCAN", "starting_structure": "a calculated one from the Materials Project"}, "ground_state": {"method": "r²SCAN", "program": "our DFT code", "energy_above_hull_meV_per_atom": 0, "magnetic_order": "none"}, "notes_on_the_results": {"notes": ["Aligned by the mean electrostatic potential, HSE06's valence-band top lies 0.84 eV below r²SCAN's, and its conduction-band bottom 0.22 eV above r²SCAN's, whose gap is 2.18 eV with the supercell's settings. These values leave out spin–orbit coupling, which hardly changes the ground state's gap. Unless it is said below, a deep level stays put while those edges move, so its depth changes by that edge's shift.", "At the level (0/−1) the hole is localised on a pair of O that were 2.62 Å apart. Its energy is taken from the orbital that it empties, in the distorted cell with that orbital filled, since r²SCAN would spread it out, and moves with the valence-band top from r²SCAN to HSE06.", "At a charge of −1, it has 6 O at 1.85 Å, where Sb had 6 O at 1.98 Å. At a charge of +1, with two unpaired electrons and 83% of the atoms' spin on six O, it has 6 O at 1.81 Å, where Sb had 6 O at 1.98 Å. At a charge of +2, with one unpaired electron and 49% of the atoms' spin on two O, it has 6 O at 1.69 to 1.83 Å, where Sb had 6 O at 1.98 Å, and lies 0.3 Å off the site, and two O have formed a bond of 1.52 Å. At a charge of +3, it has 6 O at 1.69 to 1.83 Å, where Sb had 6 O at 1.98 Å, and lies 0.3 Å off the site, and two O have formed a bond of 1.51 Å. At a charge of 0 the defect has the localised hole. It is shared by two O, which close from 2.62 to 2.34 Å and hold 48% and 35% of its orbital.", "At a charge of 0 the defect can capture an electron from the conduction-band bottom, which frees 1.84 eV. The atoms then move, by 2.8 amu^½ Å in mass-weighted distance, and give 1.27 eV to phonons, so the emission peaks at 0.57 eV. Of that relaxation, 0.44 eV is the correction for the cell's size, mostly for the ions' polarisation beyond it. The motion and its forces are only those within the cell. By the forces that set off that motion, the phonons' mean energy is 56 meV, and so the Huang–Rhys factor is 23. That makes the band 0.63 eV wide at half its height in the cold, and 0.70 eV at 300 K. The two states' parabolas cross 0.06 eV up, which is the classical barrier to capture without light. Any error in HSE06's gap passes into these energies. Stiff modes rule the phonons' mean energy, so the Huang–Rhys factor is a lower bound. By these energies so much of what the capture frees goes to phonons that it would hardly give light, so its peak and width are only for information. In our tests in GaN, this method's emission peaks were 0.15 to 0.9 eV too low.", "At a charge of +1, but for the move of the valence-band top to HSE06's, holes are bound hardly more deeply than in the perfect crystal, if at all, and may lie on the host. So that charge isn't counted. By this method a hole also traps itself in the perfect crystal, by 0.35 eV, so no more than the rest of its depth binds it to the defect. Whether a charge more positive than 0 is stable isn't known, since that turns on an energy that this method can't give.", "These numbers aren't settled, and are only for information. With the Fermi level at the valence-band top, the formation energy came out at 1.43 eV at a charge of +3, 1.61 eV at +2 and 2.30 eV at +1. Counted from the valence-band top, the runs put the level (+3/+2) at 0.19 eV, the level (+2/+1) at 0.69 eV and the level (+1/0) at 0.86 eV."]}, "run_times": {"this_property": ["Our DFT code, HSE06 single point with band energies (10 atoms, 4×4×4 k-mesh, bands at 2 k-points): 12 s on 16 vCPUs (AMD EPYC).", "Our DFT code, r²SCAN single point with band energies (10 atoms, 6×6×6 k-mesh, bands at 4 k-points): 12 s on 4 vCPUs (Intel Xeon Platinum 8259CL).", "Our DFT code, r²SCAN DFPT Γ-point phonons, permittivity and Born charges with their ground state (10 atoms, 5×5×5 k-mesh, further k-points of its own for the field's response): 45 s on 4 vCPUs (AMD EPYC 9R45).", "pydefect, finite-size charge corrections, 28 runs: 2 to 4 s each on 4 vCPUs, summing to 68 s.", "Its runs, timed or not, include those on the perfect crystal, and any on an element, but not those behind its hull of competing phases."]}}